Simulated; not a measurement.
{"formula": "Ga2Se3", "space_group": "Cc", "property": "an insulator's quasiparticle gap, as photoemission measures it", "method": {"name": "a repeat of G₀W₀, starting from the crystal as relaxed in r²SCAN", "program": "VASP 6.6.1", "settings": {"start": "r²SCAN"}, "as_run": ["G₀W₀ was repeated only on a coarser k-mesh and with the smaller bases, with no estimate of the repeat's own error. The corrections for finer meshes and for the largest basis are our DFT code's in both results, and are unchecked."], "by_quantity": ["band gap, least direct gap: G₀W₀ from r²SCAN"], "the_first_calculation_in_general": "One step of many-body perturbation theory corrects a starting functional's band edges for screened exchange and correlation. Excitons, phonons and spin–orbit coupling, which usually lower absorption edges, are left out. Started from r²SCAN it averaged 0.1 eV above 24 simple solids' measured gaps, and started from HSE06 0.3, scattering by 0.2. From r²SCAN, shallow filled d levels left gaps too narrow, by 1.4 eV in CuCl and 0.5 in ZnO, probably partly because our basis is incomplete. Our DFT code calculates the quasiparticle levels. Our own scripts extrapolate them in plane waves and k-points, interpolate the corrections onto the crystal's denser bands, and for heavy atoms may estimate spin–orbit coupling from its effect in r²SCAN."}, "notes": ["VASP repeated G₀W₀ from r²SCAN on the ground state's structure, with its own PAW files, on 4 k-points. VASP also repeated the runs that extrapolate the basis, up to a cutoff of 165 eV in the screening, on a coarse mesh. The corrections for finer meshes and higher cutoffs are our DFT code's."], "caution": "Some of these results are doubtful; see the notes after them.", "values": {"band_gap_by_G₀W₀_from_r²SCAN_in_eV": 2.49, "least_direct_gap_by_G₀W₀_from_r²SCAN_in_eV": 2.49, "excess_of_the_least_direct_gap_over_the_band_gap_by_G₀W₀_from_r²SCAN_in_eV": 0}, "structure": {"cell": {"a": 6.727, "b": 11.829, "c": 6.696, "beta": 108.6}, "sites": [["Ga", "4a", 0, 0.085, 0], ["Ga", "4a", 0.032, 0.2514, 0.5036], ["Se", "4a", 0.1342, 0.4146, 0.3631], ["Se", "4a", 0.145, 0.2565, 0.8898], ["Se", "4a", 0.1617, 0.0782, 0.3849]], "relaxed_in": "r²SCAN", "starting_structure": "a measured one from the Crystallography Open Database"}, "notes_on_the_results": {"notes": ["Band gap by G₀W₀: 2.49 eV with VASP's runs in place of those of our DFT code, against 2.45 from our DFT code alone.", "G₀W₀ was repeated only on a coarser k-mesh and with the smaller bases, with no estimate of the repeat's own error. The corrections for finer meshes and for the largest basis are our DFT code's in both results, and are unchecked."]}, "run_times": {"this_calculation": ["VASP, G₀W₀@r²SCAN quasiparticle energies with their ground state, 3 runs (10 atoms, 4 k-points): from 8.6 min (688 bands, 100 eV screening cutoff) to 15 min (1,328 bands, 165 eV screening cutoff) on 16 vCPUs, summing to 35 min."]}}